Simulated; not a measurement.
{"formula": "Cu4FeSe4", "space_group": "I-42m", "property": "magnetic ground state among collinear orders", "method": {"name": "r²SCAN", "program": "dft", "known_error": "On metals of V to Ni other than oxides and halides in our tests, it told rightly whether a magnet has a net moment or is an antiferromagnet in 82 of 96, made strong magnets' net moments 14% too large on average, and gave moments to 13 of 22 that have no magnetic order. Its competing phases and elements may have used any of our builds. Put on one zero, their energies agreed within 0.13 meV per atom in nine of ten, but about one magnetic run in fifty ended in another state."}, "notes": ["The moments are spins alone, and a site's is that within a sphere whose radius is about 0.4 of its atom's shortest bond.", "A label such as Cu1 counts that element's sites, in the structure's order.", "The polarisation is averaged over about 0.1 eV.", "r²SCAN can give a metal moments that are too large, or that the real one lacks, and can choose the wrong order."], "caution": "Some of these results are doubtful; see the notes after them.", "values": {"magnetic_order": "ferromagnetic", "kind_of_order_is_decided_in_this_method": true, "net_moment_μB_per_formula_unit": 4.0, "magnetisation_T": 0.27, "site_moments_μB": {"Cu1": 0.04, "Cu2": 0.03, "Fe": 3.31, "Se": 0.06}, "spin_polarisation_at_fermi_level_percent": 100, "whole_band_gap_of_the_insulating_spin_eV": 0.64, "list_of_orders": [{"order": "parallel spins", "energy_meV_per_magnetic_atom": 0}, {"order": "spins opposed in 1/4 of the Fe–Fe pairs at 5.56 Å and 1/4 at 6.83 Å", "energy_meV_per_magnetic_atom": 24}, {"order": "spins opposed in none of the Fe–Fe pairs at 5.56 Å and all at 6.83 Å", "energy_meV_per_magnetic_atom": 51}, {"order": "spins opposed in all of the Fe–Fe pairs at 5.56 Å and half at 6.83 Å", "energy_meV_per_magnetic_atom": 52}]}, "structure": {"cell": {"a": 5.56, "c": 11.159}, "sites": [["Cu", "4c", 0, 0.5, 0], ["Cu", "4e", 0, 0, 0.2436], ["Fe", "2a", 0, 0, 0], ["Se", "8i", 0.2473, 0.2473, 0.3748]], "relaxed_in": "r²SCAN", "starting_structure": "a calculated one from the Alexandria database"}, "ground_state": {"method": "r²SCAN", "program": "dft", "energy_above_hull_meV_per_atom": 12}, "notes_on_the_results": {"notes": ["By their coarse meshes of k-points, the list's energies can be several meV off.", "This is the lowest state found from eight collinear starts. The list's distances and energies, per Fe, are from rougher runs with fewer k-points, on the structure relaxed from parallel spins. With the two compared states relaxed and with the full k-points, the best other state of short period (spins opposed in none of the pairs at 5.56 Å and all at 6.83 Å) lies 31 meV per Fe higher. An order that turns over less often, as with two layers up and two down, or unevenly, as with one spin in four, lies closer to parallel spins, at +26 meV per Fe with the full k-points, but isn't counted as the best other state. The list leaves out further states, from +63 up.", "The Fe ions lie on a symmetry axis and, by a rough count from the net moment, may have their d level partly filled. Uniform strains that split it led to no clearly lower state, but no run started from a Jahn–Teller distortion that alternates from ion to ion. So r²SCAN could have missed a gap that needs such a distortion, or an order of the orbitals or charges.", "It is a half-metal, with its gap in the minority spin."]}}